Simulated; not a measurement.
{"formula": "Sr3Ga3Ge2NbO14", "space_group": "P321", "property": "phonon spectrum", "method": {"name": "harmonic phonons by finite displacements in r²SCAN", "program": "The DFT code for the forces and phonopy 4.13 for the interpolation, with our own scripts for the force constants and sums", "known_error": "In our tests of r²SCAN on insulators without moments, the highest optical frequency at Γ, without any longitudinal shift, was typically 1.3% from the measured one (91 crystals) and the entropy at 298 K 1.2% (62), with nine in ten within about 6 and 4%, but one soft polar mode was 30% too low."}, "notes": ["The force constants are from frozen waves at 6 distinct wavevectors, on a superlattice that is at least 16 Å across.", "The LO–TO splitting is from Born charges and ε∞ found by perturbation theory with r²SCAN.", "The optical frequencies at Γ are without the shift of the longitudinal modes.", "The sums over the modes are given whether or not the crystal survives to each temperature, and leave out anharmonicity and thermal expansion.", "An instability between the calculated wavevectors could be missed, as could a weak one to a uniform strain.", "The Debye temperature is that of a Debye spectrum with the same mean frequency, and can lie far from the usual one, which rests on the sound waves.", "The dispersion's lines are in the reciprocal axes of the conventional cell, and run from Γ up to the wave that doubles the primitive cell. A point with * is interpolated, which is least sure for the lowest branches, and can make a real mode imaginary. At ζ = 0 the longitudinal modes have their shift for that direction.", "The remaining notes are on the crystal's structure and ground state.", "In a wide-gap oxide of Ti, V, Nb, Ta, Mo or W, the gap in r²SCAN is typically 0 to 15% below the measured edge of absorption, by our tests."], "values": {"has_imaginary_modes": false, "highest_frequency_cm-1": 833, "optical_frequencies_at_gamma_cm-1": [59, 99, 99, 105, 106, 106, 119, 119, 124, 127, 127, 133, 147, 164, 167, 167, 173, 173, 188, 188, 191, 203, 216, 216, 228, 243, 243, 244, 269, 269, 289, 289, 295, 295, 309, 332, 332, 339, 366, 366, 440, 440, 481, 481, 486, 498, 498, 520, 535, 547, 547, 548, 597, 620, 620, 666, 666, 733, 733, 775, 788, 791, 793, 793, 819, 830], "highest_longitudinal_frequency_at_gamma_cm-1": 833, "frequencies_at_zone_boundary_cm-1": {"M": [57, 60, 64, 74, 75, 81, 93, 107, 110, 115, 120, 127, 129, 139, 143, 151, 151, 155, 172, 175, 182, 183, 192, 192, 207, 213, 217, 224, 233, 247, 251, 268, 276, 283, 292, 302, 304, 306, 325, 335, 347, 365, 394, 449, 451, 477, 485, 493, 504, 513, 523, 524, 546, 550, 562, 594, 625, 655, 667, 673, 732, 774, 775, 785, 790, 790, 813, 825, 826], "L": [74, 78, 85, 90, 97, 101, 102, 103, 104, 106, 110, 121, 125, 136, 140, 158, 160, 164, 165, 170, 175, 186, 186, 194, 201, 206, 207, 209, 224, 225, 232, 258, 271, 272, 276, 288, 329, 330, 338, 348, 353, 360, 381, 442, 446, 468, 478, 483, 500, 504, 512, 523, 535, 558, 567, 628, 632, 633, 657, 670, 734, 756, 774, 796, 798, 811, 812, 819, 821], "A": [84, 84, 87, 87, 92, 93, 101, 101, 115, 115, 115, 123, 123, 129, 131, 131, 167, 167, 173, 177, 179, 179, 181, 196, 196, 196, 217, 218, 218, 229, 241, 253, 253, 261, 293, 293, 322, 322, 342, 342, 359, 359, 375, 446, 446, 477, 483, 483, 507, 507, 516, 516, 527, 531, 582, 628, 628, 654, 654, 684, 734, 734, 787, 787, 791, 809, 809, 823, 832]}, "dispersion_cm-1": {"(ζ, 0, 0)": {"ζ = 0": [0, 0, 0, 59, 99, 101, 105, 106, 106, 119, 122, 124, 127, 129, 133, 147, 164, 167, 167, 173, 186, 188, 191, 200, 203, 216, 219, 228, 243, 244, 253, 269, 272, 289, 289, 295, 301, 309, 332, 339, 355, 366, 388, 440, 453, 481, 486, 488, 498, 506, 520, 535, 547, 548, 566, 597, 620, 663, 666, 667, 733, 772, 775, 788, 791, 793, 812, 819, 830], "ζ = 1/4*": [32, 35, 53, 65, 89, 93, 95, 104, 111, 113, 118, 128, 132, 133, 140, 145, 159, 166, 169, 175, 179, 188, 192, 198, 202, 213, 220, 226, 234, 244, 257, 268, 276, 284, 290, 299, 301, 308, 331, 333, 353, 365, 391, 444, 452, 481, 483, 490, 505, 506, 521, 531, 547, 549, 564, 596, 622, 658, 667, 670, 732, 773, 775, 787, 791, 791, 813, 821, 828], "ζ = 1/2": [57, 60, 64, 74, 75, 81, 93, 107, 110, 115, 120, 127, 129, 139, 143, 151, 151, 155, 172, 175, 182, 183, 192, 192, 207, 213, 217, 224, 233, 247, 251, 268, 276, 283, 292, 302, 304, 306, 325, 335, 347, 365, 394, 449, 451, 477, 485, 493, 504, 513, 523, 524, 546, 550, 562, 594, 625, 655, 667, 673, 732, 774, 775, 785, 790, 790, 813, 825, 826]}, "(ζ, ζ, 0)": {"ζ = 0": [0, 0, 0, 59, 99, 101, 105, 106, 106, 119, 122, 124, 127, 129, 133, 147, 164, 167, 167, 173, 186, 188, 191, 200, 203, 216, 219, 228, 243, 244, 253, 269, 272, 289, 289, 295, 301, 309, 332, 339, 355, 366, 388, 440, 453, 481, 486, 488, 498, 506, 520, 535, 547, 548, 566, 597, 620, 663, 666, 667, 733, 772, 775, 788, 791, 793, 812, 819, 830], "ζ = 1/3*": [46, 46, 66, 79, 84, 84, 106, 107, 107, 120, 122, 122, 126, 141, 141, 145, 148, 163, 163, 178, 178, 181, 191, 191, 215, 215, 224, 226, 226, 253, 256, 256, 269, 286, 286, 304, 304, 306, 329, 333, 355, 355, 396, 450, 450, 476, 491, 491, 504, 517, 522, 522, 549, 554, 554, 594, 637, 637, 672, 672, 730, 774, 780, 780, 790, 790, 813, 826, 826], "ζ = 1/2": [57, 60, 64, 74, 75, 81, 93, 107, 110, 115, 120, 127, 129, 139, 143, 151, 151, 155, 172, 175, 182, 183, 192, 192, 207, 213, 217, 224, 233, 247, 251, 268, 276, 283, 292, 302, 304, 306, 325, 335, 347, 365, 394, 449, 451, 477, 485, 493, 504, 513, 523, 524, 546, 550, 562, 594, 625, 655, 667, 673, 732, 774, 775, 785, 790, 790, 813, 825, 826]}, "(0, 0, ζ)": {"ζ = 0": [0, 0, 0, 72, 99, 99, 106, 106, 109, 119, 119, 124, 127, 127, 135, 164, 167, 167, 172, 173, 173, 188, 188, 191, 214, 216, 216, 228, 243, 243, 248, 269, 269, 289, 289, 295, 295, 332, 332, 337, 339, 366, 366, 440, 440, 481, 481, 498, 498, 509, 520, 547, 547, 548, 553, 620, 620, 666, 666, 696, 733, 733, 775, 791, 793, 793, 817, 830, 833], "ζ = 1/4": [50, 51, 74, 93, 93, 102, 108, 108, 114, 115, 117, 119, 125, 126, 132, 150, 153, 163, 170, 173, 175, 179, 189, 199, 202, 213, 214, 224, 235, 235, 245, 252, 259, 285, 288, 297, 317, 318, 328, 344, 358, 365, 367, 436, 448, 478, 488, 489, 501, 504, 526, 529, 533, 536, 574, 623, 623, 657, 665, 689, 733, 734, 784, 789, 792, 796, 818, 825, 832], "ζ = 1/2": [84, 84, 87, 87, 92, 93, 101, 101, 115, 115, 115, 123, 123, 129, 131, 131, 167, 167, 173, 177, 179, 179, 181, 196, 196, 196, 217, 218, 218, 229, 241, 253, 253, 261, 293, 293, 322, 322, 342, 342, 359, 359, 375, 446, 446, 477, 483, 483, 507, 507, 516, 516, 527, 531, 582, 628, 628, 654, 654, 684, 734, 734, 787, 787, 791, 809, 809, 823, 832]}}, "density_of_states": {"bin_width_cm-1": 50, "percent_of_modes": [1, 9, 13, 13, 9, 8, 6, 4, 3, 5, 7, 2, 4, 3, 2, 6, 5]}, "mean_frequency_cm-1": 360, "mean_frequency_by_element_cm-1": {"Sr": 132, "Ga": 245, "Ge": 300, "Nb": 243, "O": 450}, "debye_temperature_of_the_mean_frequency_K": 690, "widest_gap_cm-1": 40, "branch_groups": [{"branches": 43, "range_cm-1": [0, 396], "kinetic_energy_percent": {"O": 45, "Sr": 21, "Ga": 18, "Ge": 11}}, {"branches": 2, "range_cm-1": [436, 453], "kinetic_energy_percent": {"O": 90}}, {"branches": 10, "range_cm-1": [467, 582], "kinetic_energy_percent": {"O": 83}}, {"branches": 5, "range_cm-1": [594, 696], "kinetic_energy_percent": {"O": 91}}, {"branches": 9, "range_cm-1": [730, 833], "kinetic_energy_percent": {"O": 90}}], "zero_point_energy_meV_per_atom": 66.9, "vibrational_free_energy_meV_per_atom": {"50 K": 67, "100 K": 65, "200 K": 54, "298 K": 36, "600 K": -55, "1000 K": -230}, "vibrational_entropy_J_per_K_mol_atoms": {"50 K": 1.6, "100 K": 5.8, "200 K": 14.2, "298 K": 21.0, "600 K": 35.9, "1000 K": 48.0}, "isochoric_heat_capacity_J_per_K_mol_atoms": {"50 K": 3.6, "100 K": 8.9, "200 K": 15.3, "298 K": 18.9, "600 K": 23.0, "1000 K": 24.2}, "isochoric_specific_heat_at_298_K_J_per_g_K": 0.466, "mean_on_site_force_constant_N_per_m": {"Sr": 107, "Ga": 354, "Ge": 606, "Nb": 451, "O": 240}, "rms_displacement_along_one_axis_at_298_K_Å": {"Sr": 0.088, "Ga": 0.076, "Ge": 0.074, "Nb": 0.072, "O": 0.098}, "rms_displacement_along_one_axis_at_0_K_Å": {"Sr": 0.041, "Ga": 0.038, "Ge": 0.037, "Nb": 0.034, "O": 0.059}, "rms_displacement_by_axis_at_298_K_Å": {"Sr": {"c": 0.085, "perpendicular to c": 0.089}, "Ga": {"c": 0.072, "perpendicular to c": 0.078}, "Ge": {"c": 0.072, "perpendicular to c": 0.076}, "Nb": {"c": 0.064, "perpendicular to c": 0.076}, "O": {"c": 0.09, "perpendicular to c": 0.102}}}, "structure": {"cell": {"a": 8.39, "c": 5.12}, "sites": [["Sr", "3e", 0.4247, 0, 0], ["Ga", "3f", 0.7519, 0, 0.5], ["Ge", "2d", "1/3", "2/3", 0.4686], ["Nb", "1a", 0, 0, 0], ["O", "2d", "1/3", "2/3", 0.8034], ["O", "6g", 0.0897, 0.2183, 0.7666], ["O", "6g", 0.1587, 0.6951, 0.3201]], "relaxed_in": "r²SCAN", "starting_structure": "a calculated one from the Materials Cloud three-dimensional crystals database, as copied in the data set Massive Atomic Diversity"}, "ground_state": {"method": "r²SCAN", "program": "dft", "energy_above_hull_meV_per_atom": 0, "magnetic_order": "none"}, "notes_on_the_results": {"notes": ["The zone's boundary is listed only where a wave doubles the cell. The softest mode there has 29% of its kinetic energy on Sr, 23% on O, 20% on Ga, 17% on Nb and 11% on Ge, and moves the atoms mostly perpendicular to c."]}, "run_times": {"this_property": ["r²SCAN single point (23 atoms, 96 k-points): 30 s on 4 vCPUs (AMD EPYC).", "r²SCAN single point, 156 runs: from 11 s (23 atoms, 96 k-points) to 93 s (92 atoms, 24 k-points) on 16 vCPUs (AMD EPYC), summing to 1.9 h.", "r²SCAN DFPT permittivity and Born charges with their ground state (23 atoms, 36 k-points, further k-points of its own for the field's response): 23 s on 16 vCPUs (AMD EPYC).", "phonopy, phonon spectrum and thermal properties from given force constants (23 atoms): 8 s on 4 vCPUs (AMD EPYC).", "phonopy, phonon density of states from given force constants (23 atoms): 4 s on 4 vCPUs (AMD EPYC).", "phonopy, phonon dispersion from given force constants (23 atoms): 2 s on 4 vCPUs (AMD EPYC).", "Together these used 30 vCPU-hours."]}}